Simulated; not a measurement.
{"formula": "BaBiNbO6", "space_group": "P-31c", "property": "large polarons", "method": {"name": "r²SCAN, by Fröhlich's model and Feynman's solution of it, from the band masses, the Born charges and the vibrations at Γ", "program": "dft", "known_error": "In our tests on six simple semiconductors and halides, the electrons' coupling lay within 20% of the value that follows from measurements in five (listed by Devreese, arXiv:cond-mat/0004497) and was half of it in CuCl (whose measured phonon we took from memory), and holes, edges of d or f bands and compounds of Pb, Bi or Po weren't tested."}, "notes": ["Spin–orbit coupling is left out. Where an edge is made of the levels of Bi, other than s levels, it can change that carrier's mass severalfold, and the other values change with the mass.", "Masses are in electron masses, at the polar phonons' energy from each band edge, and α is the Fröhlich coupling. The model leaves out short-range forces, which can trap a carrier whatever its α.", "Here k is in the reciprocal vectors of the cell that is given.", "The remaining notes are on the crystal's structure and ground state.", "The gap in r²SCAN is typically 20 to 30% too narrow, by our tests."], "values": {"electron_frohlich_coupling": 3.11, "electron_polaron_binding_meV": 155, "electron_polaron_mass_m_e": 1.5, "hole_frohlich_coupling": null, "hole_polaron_binding_meV": null, "hole_polaron_mass_m_e": null, "mean_longitudinal_polar_phonon_meV": 52}, "structure": {"cell": {"a": 5.521, "c": 11.337}, "sites": [["Ba", "2b", 0, 0, 0], ["Bi", "2c", "1/3", "2/3", 0.25], ["Nb", "2d", "2/3", "1/3", 0.25], ["O", "12i", 0.0138, 0.3982, 0.6489]], "relaxed_in": "r²SCAN", "starting_structure": "a calculated one from the Alexandria database"}, "ground_state": {"method": "r²SCAN", "program": "dft", "energy_above_hull_meV_per_atom": 62, "magnetic_order": "none"}, "notes_on_the_results": {"notes": ["ε∞ is 4.35 and ε₀ is 18.4, and 1/ε∞ − 1/ε₀, as a mean over directions, is 0.178. The longitudinal polar modes that screen most lie between 15 and 79 meV. One mean stands for them only roughly.", "Electrons, at Γ: the conductivity mass is 0.64, and α uses ⟨√m⟩² = 0.85. Summed over the polar modes, α is 3.11, and with a mean phonon of 48 meV the length √(ħ/2mω) is 9.7 Å. The polaron is bound by 155 meV, and its mass is 1.5. With the band's anisotropy, the coupling is taken to add to the polaron's mass as α = 3.72 would in a round band. By direction and band, the masses run from about 0.42 to 9.5 or more, so one mass stands for them only roughly.", "Holes, at a point near k = (0.34, 0.32, 0.5): the conductivity mass is 6.0, and α uses ⟨√m⟩² = 6.2. Summed over the polar modes, α is 7.42, and with a mean phonon of 53 meV the length √(ħ/2mω) is 3.4 Å. The polaron is bound by 463 meV, and its mass is 210. With the band's anisotropy, the coupling is taken to add to the polaron's mass as α = 8.17 would in a round band. The polaron's binding and mass are unsure, since so strongly coupled a carrier may well trap itself and hop, which a large polaron's model doesn't describe. None of these numbers for the holes counts as a value, since in r²SCAN another valley at Γ, or a flat stretch of the band, lies within 0.05 eV of their edge, and the model leaves that out."]}, "run_times": {"this_property": ["r²SCAN DFPT Γ-point phonons, permittivity and Born charges with their ground state (18 atoms, 75 k-points, further k-points of its own for the field's response): 90 s on 16 vCPUs (Intel Xeon).", "r²SCAN single point with band energies, 2 runs (18 atoms, 32 k-points): 16 s (bands at 56 k-points) and 23 s (bands at 197 k-points) on 16 vCPUs (Intel Xeon).", "r²SCAN single point with band energies, 2 runs (18 atoms, 32 k-points, bands at 9 k-points): 16 to 18 s each on 4 vCPUs (Intel Xeon).", "Together these used 37 vCPU-minutes."]}}